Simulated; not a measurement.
{"title": "Selective deposition: Ru(tmm)(CO)₃ [tricarbonyl(trimethylenemethane)ruthenium] on a layer of the inhibitor benzotriazole on bare Ru(0001)", "layer": {"each_molecule_binds_by": "benzotriazole → C₆H₅N₃*", "molecules_in_the_full_cell": 3, "molecules_per_nm2": 1.9, "note": "The layer is taken as given here, whether or not it would form and last at a process's temperature."}, "notation": "A star marks what is bound to the surface, and an inhibitor's group is written as its formula in square brackets.", "series": [{"series": "Selective deposition: Ru(tmm)(CO)₃ [tricarbonyl(trimethylenemethane)ruthenium] on a layer of benzotriazole on each surface", "what_changes": "the surface"}, {"series": "Selective deposition: each precursor on a layer of benzotriazole on bare Ru(0001)", "what_changes": "the precursor"}, {"series": "Selective deposition: Ru(tmm)(CO)₃ [tricarbonyl(trimethylenemethane)ruthenium] on a layer of each inhibitor on bare Ru(0001)", "what_changes": "the inhibitor"}], "method": {"slab": "The slab was cut from the bulk crystal, with 4 atomic layers. The lowest 2 are held at the bulk's places. Its pattern was then repeated in a wider cell. Learned potentials proposed the layer's packing. For this record DFT relaxed all but the 50 held atoms of the slab's 142 (Ru₁₀₀C₁₈H₁₅N₉), in a periodic cell of 13.49 by 13.49 Å at 120° (1.57 nm²) that is 27.5 Å high. Those atoms and that height are the full layer's.", "dft": "Plane-wave PAW DFT, with a cutoff of 540 eV (around which the plane waves fade out), a 2×2 mesh of k-points shifted from Γ by 0.5 and 0.5 of a step, Gaussian smearing of 0.2 eV and a dipole correction. Each gas is one molecule in a box, at the same cutoff. Structures were converged on r²SCAN+rVV10's own forces, to 0.05 eV/Å, or at worst 0.1, unless a doubt says otherwise, by our optimiser, in which a learned potential only chooses the next point. Each energy is then a single point with a search for lower electronic states, magnetic ones included. The values in optB88-vdW and rev-vdW-DF2 are such single points on r²SCAN+rVV10's structures, and not those methods' own minima or saddles.", "search": "The structures were proposed by the potential PET-MAD (PET-MAD-S 1.6, learned from r²SCAN without spin), with D3(BJ) added. For binding, the whole precursor was dropped on the layer from up to 32 starts, and the lowest were briefly annealed with the layer. A reaction's own start counts as bound too, unless the potential's way in to it has a hump that would hinder it. A lower start behind such a hump is noted, or listed as a reaction if it binds by over 1.8 eV. Each search's energies count from the lowest, in DFT, of a few forms of the layer alone, among them any lower one that it had itself made. These reactions were searched, unless a note says otherwise: up to three sorts with the face itself, at the roomiest places that the layer leaves, and the likeliest of a few sorts of attack on the inhibitor. For each, the precursor was lowered into the layer from up to 32 starts, held with its bonds half made, and annealed. The lowest structures were climbed to saddles, or scanned along those bonds. Where the top was low, the precursor was also drawn back out by stages, to look for a higher point on its way in. DFT then converged the best path's top and its products, but didn't follow the path between them. A saddle has a negative curvature in DFT along the reacting bonds, and may have soft unstable motions besides. Where none was reached, the top is a structure that springs held, without the springs' energy, which can lie above or below the true saddle. Where the way in has a top too, the values are for the one whose free energy at 500 K is estimated to be higher, and each rate takes whichever is higher by its own method and temperature. A second learned potential also annealed some of the best structures, and its structure is used where DFT found that clearly lower. A lower pose or path, or another reaction altogether, may exist.", "states": "All of these are r²SCAN+rVV10's, unless a key names another method. An atom's number is its place in the cell, and a bonded neighbour is any atom within about 1.3 times the sum of the covalent radii, which at a saddle can be a mere contact. Energies count from the surface before the step, with any arriving gas far away. The dipole is the whole cell's, and is positive where its positive end is on top. The room above a site is the mean distance to the inhibitors' nearest heavy atom from points 1.5, 3 and 4.5 Å above it, each counted up to 6 Å. Positions are those of the precursor and the atoms that hold it, with the vacuum along +z.", "rates": "Rates are by transition-state theory, from each named method's energies on r²SCAN+rVV10's structures, with a value for each temperature. The spread is the range of the methods' logarithms. rev-vdW-DF2 and optB88-vdW are close kin, so their agreement shows little. Gases are ideal, with their translation, rigid rotation, symmetry number and spin. Estimated vibrations come from a rule of ours, which turns a gas's rigid motions into soft vibrations and is fitted to calculated ones, so their prefactors are only typical ones. On 919 calculated states, most of them outside that fit, it misses the free energy's thermal part by 12% on average (about 13-fold in a rate at 280 °C), and by far more with bulky ligands, so it's shifted to match a like calculated state where there is one. For a bulky precursor that is bonded or reacting on an insulator's layer, that shift instead comes from fits of ours to how tightly its structure is held, made on about 4,000 calculated states. With each face left out in turn, they miss those states' thermal part by 5% on average (about threefold in a rate at 250 °C). They're less sure in the most crowded states, and at a top that is no saddle. On a conductor's layer the same fits are used, and are less sure, since they were made on insulators. They're corrected there by half of their mean miss on the clean face, for that precursor or else for others. Every site is taken to cover 0.2 nm², to match the calculated one, to ignore its neighbours and to trap each molecule that strikes it while it's empty. Desorption follows from that by detailed balance. “At once” marks a constant over kT/h, about 10¹³ s⁻¹, where this theory fails and no spread is given. A reaction's rate is how fast an unreacted site is converted for good, if that were its only reaction. A product can fall back until its by-product leaves, or until a further step uses it up, which is assumed to take a second. Only the time that a site spends unreacted is counted, so a rate can exceed that step's. A reaction with no barrier, whose product lies below the bound molecule, is taken straight from the gas, with no wait as that molecule, so its rate is an upper limit. The rate includes the wait for a molecule, so it can't exceed the collisions, and methods that all reach that limit may still differ on the barrier. Tunnelling, other conformers and a weakly bound molecule's free gliding are left out, so the spread isn't the whole error. These are single steps on an ideal face, and not rates of growth."}, "known_errors": ["This method's transition states missed our check against measurements: r²SCAN+rVV10 put 18 of 19, mostly of small molecules on silicon and metals, lower against the gas than experiments do, and was off by 0.38 eV on average (76% of their mean size, or 3.7 decades in a rate at 250 °C), and rev-vdW-DF2 by 0.30 eV (59%). A second check judged r²SCAN+rVV10's mean errors by pass marks that we fixed beforehand. Its measurements are mostly of small molecules, and its desorptions mostly of weakly bound ones, near 200 K. The 55 free-energy barriers to desorption from metals were 22% off, mostly too high, which passes, but is no better than guessing one value for all (rev-vdW-DF2 was 30% off, mostly too low, and misses). Without Au and Ag r²SCAN+rVV10's error is 32%, which would miss. The 31 on bare oxides and graphite were 18% off, which passes (rev-vdW-DF2 was 29% off, and misses). The 20 prefactors of desorption were 1.5 decades off, mostly too high, which only just passes, but is no better than guessing one value for all. The 16 free-energy barriers to a first reaction on metals were 26% off, mostly too low, which misses (rev-vdW-DF2 was 26% off, mostly too low, and misses). The 14 free-energy barriers to a layer's decomposition on metals were 51% off, mostly too high, which misses, and is no better than guessing one value for all (rev-vdW-DF2 was 50% off, and misses). The worst was four times too high, in a perfect layer that left its fragments no free site, and 3 more layers gave no value. The 10 chances that a precursor reacts at a collision were 4.2 decades off, too high in 8, which misses, and is no better than guessing one value for all (rev-vdW-DF2 was 4.0 decades off, too high in 8, and misses). About half of those references are our estimates from the dose that saturates a face, whereas the calculation is for its best site. The 12 chances that H₂ or CH₄ reacts at a collision with a metal were 1.6 decades off, too high in 12, which passes (rev-vdW-DF2 was 1.0 decades off, too high in 10, and passes). The 43 full layers' densities were 27% off, which misses. On metals the outcome was right for 42 of 43 molecules that react on heating, and 18 of 27 that leave whole, which misses. Another 5 of its slowest cases hadn't ended. No rate was checked for a precursor of Mo, Ru or Hf, on a native oxide, or for any precursor on a layer.", "The layer is one packing in a small periodic cell, on an ideal slab, and a missing molecule repeats in every cell. A real layer has a range of gaps, and boundaries and dirt, and can spread aside to make room. A co-reactant can also change it, as by hydrolysing a silane's remaining ligands. So these numbers don't say whether a real film grows. No barrier in a layer has been checked against a measurement.", "Forty cases on layers were searched again, from another seed and with twice the effort. In r²SCAN+rVV10, 76 bound states moved by 0.06 eV on average (5% of the binding), and three were lower by 0.2 to 0.9 eV. 126 reactions' tops moved by 0.15 eV (13% of their mean distance from the gas's level): 12 were lower by 0.2 to 1.3 eV, and 14 higher by 0.2 to 1.0. So the fastest rate at 250 °C moved over a hundredfold on 17 of 75 faces. Both searches share their potentials and their rules for sites, and can miss the same path.", "Outside the rates, energies are electronic ones, extrapolated to no smearing, with no zero-point, thermal or entropy terms and no spin–orbit coupling. They hold for this slab and coverage, and the slab's size wasn't varied for this case.", "These are calculated steps on ideal slabs, and no forecast of whether or where a film grows, even where the methods agree. A rule that we built on such steps called 22 of 50 published cases of selective deposition rightly (44%), where always saying “no selectivity” gets 25."], "on_the_full_layer": {"the_layer_alone": {"room_above_the_roomiest_site_Å": 3.6, "work_function_eV": 3.74, "dipole_e_Å": 1.2}, "binding": {"value": {"quantity": "adsorption energy of the whole precursor, which is negative where it binds", "eV": {"r²SCAN+rVV10": -0.83, "optB88-vdW": -0.88, "rev-vdW-DF2": -0.66}, "agreement": "The slab's 3 methods with dispersion agree on the sign, and span 0.22 eV, or 27% of r²SCAN+rVV10's value."}, "held_by": "no bond or hydrogen bond, going by distances", "shortest_distances_Å": {"its H to the face's Ru": 2.43}, "height_of_its_Ru_above_the_undisturbed_layer's_highest_heavy_atom_Å": 1.7, "bader_charge_of_the_bound_molecule_e": -0.06}, "reactions": [{"sort": "scission of its Ru–CO bond", "equation": "Ru(tmm)(CO)₃ → Ru(tmm)(CO)₂* + CO*"}, {"sort": "the reaction of a pose as DFT relaxed it", "equation": "Ru(tmm)(CO)₃ → its products* (Ru–C parted)", "outcome": "A pose that the learned potential had reached from the gas, with springs keeping the precursor whole, reacted as DFT relaxed it. No barrier before that pose was searched for.", "doubts": ["Some of these results are doubtful; see the notes after them."], "values": [{"quantity": "reaction energy with all the products on the surface, from the layer and the gas apart", "eV": {"r²SCAN+rVV10": -2.46, "optB88-vdW": -2.26, "rev-vdW-DF2": -2.05}, "agreement": "The slab's 3 methods with dispersion agree on the sign, and span 0.41 eV, or 17% of r²SCAN+rVV10's value."}], "states": [{"state": "the products on the surface", "energy_eV": -2.46, "height_of_its_Ru_above_the_undisturbed_layer's_highest_heavy_atom_Å": -1.1, "bonded_neighbours_Å": {"Ru143": "C156 1.93, C158 1.96, C145 2.09, C146 2.22, C147 2.22, C144 2.29, Ru91 2.73, Ru92 2.75, Ru96 2.76"}, "bader_charges_e": {"Ru143": 0.7}, "work_function_eV": 4.05, "dipole_e_Å": 0.93}], "notes_on_the_results": {"doubts": ["The search moved inhibitors by up to 1.8 Å across the face, and the energies include that. No barrier to those moves was calculated, so the layer may block more than this shows."]}}], "not_searched": ["No further reaction was searched, since in the learned potential the precursor reacts freely with the face itself."], "rates": {"celsius": [150, 250, 350], "gas_pressure_Pa": 10, "log10_collisions_with_a_site_per_second": [4.2, 4.2, 4.1], "the_whole_molecule": {"vibrations": "estimated", "entropy_of_adsorption_J_per_mol_K_at_250_C_and_1_bar": -184, "desorption": {"log10_prefactor_per_second_at_250_C": 17.6, "arrhenius_activation_energy_eV_at_250_C": {"r²SCAN+rVV10": 0.71, "rev-vdW-DF2": 0.55, "optB88-vdW": 0.77}, "log10_rate_constant_per_second": {"r²SCAN+rVV10": [9.0, 10.7, 11.8], "rev-vdW-DF2": [11.0, 12.3, 13.1], "optB88-vdW": [8.4, 10.2, 11.3], "spread": [2.6, 2.1, 1.8]}}, "log10_share_of_sites_taken_if_it_did_not_react": {"r²SCAN+rVV10": [-4.8, -6.5, -7.6], "rev-vdW-DF2": [-6.8, -8.1, -9.0], "optB88-vdW": [-4.2, -6.0, -7.2], "spread": [2.6, 2.1, 1.8]}}, "reactions": [{"equation": "Ru(tmm)(CO)₃ → Ru(tmm)(CO)₂* + CO*"}, {"equation": "Ru(tmm)(CO)₃ → its products* (Ru–C parted)", "note": "No barrier was found on the path to its product. By r²SCAN+rVV10 at 350 °C its product mostly falls back, so its rate rests on the assumed further step, and would be higher if that is quicker.", "vibrations": "estimated", "log10_rate_per_site_per_second_if_it_were_the_only_reaction": {"r²SCAN+rVV10": [4.2, 4.2, 3.6], "rev-vdW-DF2": [4.2, 3.5, 0.4], "optB88-vdW": [4.2, 4.2, 2.1], "spread": [0.0, 0.7, 3.2]}}]}}, "on_the_layer_with_one_molecule_missing": {"the_layer_alone": {"room_above_the_roomiest_site_Å": 4.6, "work_function_eV": 4.04, "dipole_e_Å": 0.96}, "binding": {"value": {"quantity": "adsorption energy of the whole precursor, which is negative where it binds", "eV": {"r²SCAN+rVV10": -3.78, "optB88-vdW": -2.83, "rev-vdW-DF2": -3.09}, "agreement": "The slab's 3 methods with dispersion agree on the sign, and span 0.95 eV, or 25% of r²SCAN+rVV10's value."}, "held_by": "bonding of its C to the face's Ru, bonding of its Ru to the face's Ru and bonding of its O to the face's Ru", "shortest_distances_Å": {"its C to the face's Ru": 1.97}, "height_of_its_Ru_above_the_undisturbed_layer's_highest_heavy_atom_Å": 0.0, "bader_charge_of_the_bound_molecule_e": -1.41}, "reactions": [{"sort": "scission of its Ru–CO bond", "equation": "Ru(tmm)(CO)₃ → Ru(tmm)(CO)₂* + CO*", "outcome": "DFT converged a saddle, which in the learned potential leads from the whole precursor to the products. On the way in between the inhibitors, the potential found no hump that lay above both its own top of the reaction and a level 1.1 eV under the gas. That top lies below the bound precursor, so no barrier from there was found.", "values": [{"quantity": "energy of the saddle, from the layer and the gas apart", "eV": {"r²SCAN+rVV10": -3.84, "optB88-vdW": -2.92, "rev-vdW-DF2": -3.15}, "agreement": "The slab's 3 methods with dispersion agree on the sign, and span 0.92 eV, or 24% of r²SCAN+rVV10's value."}, {"quantity": "that top less the same reaction's on the clean face, each from its own reactants apart, in its own cell and at its own best site, which needn't be the same one", "eV": {"r²SCAN+rVV10": 0.1, "optB88-vdW": 0.23, "rev-vdW-DF2": 0.19}, "agreement": "The slab's 3 methods with dispersion agree on the sign, and span 0.13 eV, or 130% of r²SCAN+rVV10's value."}, {"quantity": "reaction energy with all the products on the surface, from the layer and the gas apart", "eV": {"r²SCAN+rVV10": -4.0, "optB88-vdW": -3.1, "rev-vdW-DF2": -3.35}, "agreement": "The slab's 3 methods with dispersion agree on the sign, and span 0.90 eV, or 22% of r²SCAN+rVV10's value."}], "states": [{"state": "the reaction's top", "energy_eV": -3.84, "lengths_Å": {"Ru129–C144": 2.87, "Ru129–Ru79": 3.02, "C144–Ru79": 1.88}, "height_of_its_Ru_above_the_undisturbed_layer's_highest_heavy_atom_Å": -0.1, "bonded_neighbours_Å": {"Ru79": "C144 1.88, 10 Ru at 2.68 to 3.02", "Ru129": "C140 1.86, C142 2.04, C131 2.14, C130 2.18, C132 2.28, Ru84 2.58, Ru80 2.69, Ru79 3.02, Ru85 3.12", "C144": "O145 1.18, Ru79 1.88, Ru83 2.48"}, "bader_charges_e": {"Ru79": 0.11, "Ru129": 0.63, "C144": 0.71}, "work_function_eV": 4.09, "dipole_e_Å": 0.9}, {"state": "the products on the surface", "energy_eV": -4.0, "lengths_Å": {"Ru129–C144": 3.35, "Ru129–Ru79": 3.05, "C144–Ru79": 2.03}, "height_of_its_Ru_above_the_undisturbed_layer's_highest_heavy_atom_Å": -0.1, "bonded_neighbours_Å": {"Ru79": "C144 2.03, 10 Ru at 2.67 to 3.05", "Ru129": "C140 1.87, C142 2.02, C131 2.13, C130 2.18, C132 2.28, Ru84 2.56, Ru80 2.66, Ru85 3.04, Ru79 3.05", "C144": "O145 1.21, Ru79 2.03, Ru83 2.08, Ru78 2.14"}, "bader_charges_e": {"Ru79": 0.09, "Ru129": 0.61, "C144": 0.57}, "work_function_eV": 4.15, "dipole_e_Å": 0.85}], "positions_Å": {"the reaction's top": "Ru76 -1.32 0.76 12.28; Ru79 4.02 0.82 12.48; Ru80 1.27 0.69 12.37; Ru83 5.40 3.15 12.31; Ru84 2.74 3.16 12.30; Ru85 0.04 3.11 12.51; Ru89 1.38 5.48 12.31; Ru96 0.07 -1.57 12.28; Ru129 2.15 2.02 14.53; C130 0.41 1.79 15.82; C131 0.79 0.53 15.25; C132 2.05 0.04 15.65; C133 0.05 -0.02 14.08; H134 -0.50 2.26 15.48; H135 0.68 1.98 16.86; H136 2.49 -0.81 15.13; H137 2.39 0.20 16.67; H138 -0.06 -1.14 14.25; H139 -1.01 0.39 14.20; C140 3.10 2.82 15.92; O141 3.67 3.37 16.76; C142 1.47 3.83 13.91; O143 1.39 4.97 14.42; C144 4.91 1.42 14.02; O145 5.47 1.60 15.05"}}], "not_searched": ["No further reaction was searched, since in the learned potential the precursor reacts freely with the face itself."], "note_on_the_rates": "The bound precursor hardly leaves at these temperatures, so its metal is taken up however slowly it then reacts.", "rates": {"celsius": [150, 250, 350], "gas_pressure_Pa": 10, "log10_collisions_with_a_site_per_second": [4.2, 4.2, 4.1], "the_whole_molecule": {"vibrations": "estimated", "entropy_of_adsorption_J_per_mol_K_at_250_C_and_1_bar": -217, "desorption": {"log10_prefactor_per_second_at_250_C": 19.3, "arrhenius_activation_energy_eV_at_250_C": {"r²SCAN+rVV10": 3.76, "rev-vdW-DF2": 3.07, "optB88-vdW": 2.81}, "log10_rate_constant_per_second": {"r²SCAN+rVV10": [-25.6, -17.0, -11.2], "rev-vdW-DF2": [-17.3, -10.3, -5.5], "optB88-vdW": [-14.2, -7.8, -3.4], "spread": [11.4, 9.2, 7.8]}}, "log10_share_of_sites_taken_if_it_did_not_react": {"r²SCAN+rVV10": [0.0, 0.0, 0.0], "rev-vdW-DF2": [0.0, 0.0, 0.0], "optB88-vdW": [0.0, 0.0, 0.0], "spread": [0.0, 0.0, 0.0]}}, "reactions": [{"equation": "Ru(tmm)(CO)₃ → Ru(tmm)(CO)₂* + CO*", "note": "By r²SCAN+rVV10 at 150 °C its product mostly falls back, so its rate rests on the assumed further step, and would be higher if that is quicker, as when its parts move apart on the metal or one of them desorbs.", "vibrations": "estimated", "over_its_transition_state_from_the_bound_molecule": {"log10_rate_constant_per_second": {"r²SCAN+rVV10": ["at once", "at once", "at once"], "rev-vdW-DF2": ["at once", "at once", "at once"], "optB88-vdW": ["at once", "at once", "at once"]}}, "log10_reverse_rate_constant_per_second": {"r²SCAN+rVV10": [11.1, 11.4, 11.6], "rev-vdW-DF2": [10.6, 11.0, 11.3], "optB88-vdW": [10.8, 11.2, 11.5], "spread": [0.5, 0.4, 0.3]}, "log10_rate_of_first_reaching_its_product_per_site_per_second": {"r²SCAN+rVV10": [4.2, 4.2, 4.1], "rev-vdW-DF2": [4.2, 4.2, 4.1], "optB88-vdW": [4.2, 4.2, 4.1], "spread": [0.0, 0.0, 0.0]}, "log10_rate_per_site_per_second": {"r²SCAN+rVV10": [2.7, 2.2, 1.9], "rev-vdW-DF2": [3.2, 2.6, 2.2], "optB88-vdW": [3.3, 2.8, 2.3], "spread": [0.6, 0.6, 0.4]}}]}}, "run_times": ["annealing of the layer with the learned potential PET-MAD and D3(BJ), 2 runs (128 to 142 atoms): 320 to 391 s each on 16 vCPUs (AMD EPYC).", "search for the precursor's poses on the layer with the learned potential PET-MAD and D3(BJ), 2 runs (145 to 159 atoms): 756 to 994 s each on 16 vCPUs (AMD EPYC).", "search for the precursor's reaction in the layer with the learned potential PET-MAD and D3(BJ), 2 runs (145 to 159 atoms): 3,518 to 4,756 s each on 16 vCPUs (AMD EPYC).", "r²SCAN+rVV10 relaxation of a molecule in the DFT code, with the learned potential PET-MAD choosing the steps (17 atoms): 42 s on 8 vCPUs (AMD EPYC).", "r²SCAN+rVV10 single point of a molecule in the DFT code, with a search for lower electronic states (17 atoms): 45 s on 8 vCPUs (AMD EPYC).", "r²SCAN+rVV10 relaxation, with the learned potential PET-MAD choosing the steps, 11 runs (128 to 159 atoms): 79 to 4,515 s each on 16 vCPUs (AMD EPYC, Intel Xeon).", "anneals by molecular dynamics, and relaxations with a learned potential, and not DFT, 5 runs (145 to 159 atoms): 111 to 209 s each on one shared H100.", "r²SCAN+rVV10 single point, with a search for lower electronic states, 9 runs (128 to 159 atoms): 1,533 to 4,528 s each on 16 vCPUs (AMD EPYC, Intel Xeon).", "r²SCAN+rVV10 search for a saddle in the DFT code, with the learned potential PET-MAD choosing the steps, 2 runs (145 to 159 atoms): 917 to 3,350 s each on 16 vCPUs (Intel Xeon).", "rev-vdW-DF2 single point, with a search for lower electronic states, 9 runs (128 to 159 atoms): 835 to 2,574 s each on 16 vCPUs (AMD EPYC, Intel Xeon).", "optB88-vdW single point, with a search for lower electronic states, 9 runs (128 to 159 atoms): 722 to 3,139 s each on 16 vCPUs (AMD EPYC, Intel Xeon).", "rev-vdW-DF2 single point of a molecule in the DFT code, with a search for lower electronic states (17 atoms): 36 s on 8 vCPUs (AMD EPYC).", "optB88-vdW single point of a molecule in the DFT code, with a search for lower electronic states (17 atoms): 38 s on 8 vCPUs (AMD EPYC)."]}